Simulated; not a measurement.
{"formula": "Rb2CaBe2S4", "space_group": "C2/m", "property": "Bader charges", "method": {"name": "r²SCAN, with Bader's analysis of the density", "program": "our DFT code", "known_error": "In our tests on over 100 crystals, our DFT code's and VASP's mean charges of an element differed by 0.01 e in the median, and by about 0.3 e at most, in perchlorates, where our DFT code's match a calculation with all the electrons."}, "notes": ["Sites are numbered by element in the order of the structure's list, and are given only where an element's atoms differ by 0.05 e or more.", "A Bader charge is not an oxidation state: in a salt it's usually smaller, and in an alloy it also counts how the atoms share the space.", "Our own script averages the atoms' charges, and gives any maximum of the density on a bond between two like atoms of a non-metal or metalloid to those atoms.", "The remaining notes are on the crystal's structure and ground state.", "The gap in r²SCAN is typically 20 to 30% too narrow, by our tests."], "structure": {"cell": {"a": 14.793, "b": 3.814, "c": 7.778, "beta": 110.47}, "sites": [["Rb", "4i", 0.129, 0, 0.5375], ["Ca", "2a", 0, 0, 0], ["Be", "4i", 0.3246, 0, 0.0341], ["S", "4i", 0.2079, 0, 0.1382], ["S", "4i", 0.4625, 0, 0.2215]], "relaxed_in": "r²SCAN", "starting_structure": "a calculated one from the Alexandria database"}, "values": {"mean_charges_e": {"Rb": 0.81, "Ca": 1.5, "Be": 1.68, "S": -1.62}, "charges_of_unlike_sites_e": {"S1": -1.66, "S2": -1.58}, "mean_basin_volumes_Å3": {"Rb": 27.3, "Ca": 12.9, "Be": 2.2, "S": 33.3}}, "ground_state": {"method": "r²SCAN", "program": "our DFT code", "energy_above_hull_meV_per_atom": 43, "magnetic_order": "none"}, "run_times": {"this_property": ["Our DFT code, r²SCAN single point with Bader charges (9 atoms, 200 k-points): 22 s on 4 vCPUs (Intel Xeon)."]}}